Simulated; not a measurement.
{"formula": "RhPtZn4", "space_group": "C2/m", "property": "electric field gradients and quadrupole couplings", "method": {"name": "r²SCAN", "program": "dft", "known_error": "These runs use's own PAW data, which differ from the ground state's."}, "notes": ["The gradients are for atoms at rest. Vzz is the tensor's principal value of largest size. A coupling is the size of eQVzz/h, for the isotope's tabulated quadrupole moment Q (Stone, IAEA, INDC(NDS)-0833, 2021). A site's number counts its element's sites in the structure's order.", "Spin–orbit coupling is left out, which can move the gradients at and beside Pt. In our tests it moved some heavy elements' by next to nothing, and Bi's in Bi₂Se₃ by over half.", "We haven't compared a gradient at Pt with measurement, so the known error doesn't cover it."], "caution": "Some of these results are doubtful; see the notes after them.", "values": {"sites": {"Rh": {"Vzz_1e21_V_per_m2": -5.74, "asymmetry": 0.67}, "Pt": {"Vzz_1e21_V_per_m2": -20.2, "asymmetry": 0.6, "Vzz_axis": "along c (towards a neighbouring Rh)"}, "Zn1": {"Vzz_1e21_V_per_m2": 2.8, "asymmetry": 0.36, "isotope": "67Zn", "quadrupole_coupling_size_MHz": 8.27, "highest_NQR_line_MHz": 2.42}, "Zn2": {"Vzz_1e21_V_per_m2": 2.73, "asymmetry": 0.24, "isotope": "67Zn", "quadrupole_coupling_size_MHz": 8.07, "highest_NQR_line_MHz": 2.39}}}, "structure": {"cell": {"a": 8.506, "b": 3.632, "c": 5.687, "beta": 109.37}, "sites": [["Rh", "2a", 0, 0, 0], ["Pt", "2c", 0, 0, 0.5], ["Zn", "4i", 0.3369, 0, 0.1636], ["Zn", "4i", 0.3365, 0, 0.6734]], "relaxed_in": "r²SCAN", "starting_structure": "a calculated one from the Alexandria database"}, "ground_state": {"method": "r²SCAN", "program": "dft", "energy_above_hull_meV_per_atom": 44, "magnetic_order": "none"}, "notes_on_the_results": {"notes": ["By Löwdin's projections in the DFT code, Pt's d orbitals hold 9.35 electrons, and dxy + dx²−y² − (dxz + dyz)/2 − dz² is +0.06, with z along the axis of Vzz. These counts move charge from anions to cations, so they compare only between sites with like neighbours, and to about 0.03 electron. A positive imbalance makes Vzz more positive, but uneven p orbitals, which aren't counted, often outweigh it.", "The gradient at Pt is what is left of large parts that cancel.", "At Rh, Zn1 and Zn2, a coarser mesh of k-points may change the gradient by up to a quarter, or by 0.04 × 10²¹ V/m² where it is small."]}, "run_times": {"this_property": ["r²SCAN single point with electric field gradients (6 atoms, 5,184 k-points): 17 s on 16 vCPUs (Intel Xeon).", "r²SCAN single point with electric field gradients on a coarser k-mesh as a check (6 atoms, 2,304 k-points): 32 s on 4 vCPUs (Intel Xeon).", "r²SCAN single point (6 atoms, 1,323 k-points): 13 s on 16 vCPUs (AMD EPYC).", "Together these used 10 vCPU-minutes."]}}